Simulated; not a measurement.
{"formula": "MgSnO3", "space_group": "R-3", "property": "point defect", "of": {"defect": "Al on Mg's site"}, "method": {"name": "r²SCAN supercell at one k-point, searched from several starting structures in PBEsol, corrected for its size, and set against HSE06's band edges", "program": "VASP 6.6.1, with our DFT code for the band edges and the permittivity, and pydefect 0.10.1 for the correction", "known_error": "Twenty donors' levels were 0.15 eV from measured ones on average, but the seven deeper than 0.1 eV were 0.4 off and the worst 1.4; formation energies were 0.5 eV off for Schottky and Frenkel pairs, nearly all in halides, and a like calculation of neutral oxygen vacancies was 0.8 eV off."}, "notes": ["Charges from +1 to −1 were calculated, in a supercell of 80 atoms whose images lie 10.5 Å apart. There, at one mean-value k-point, away from Γ, VASP relaxed ten defect structures with PBEsol, and then, with r²SCAN, the best at each charge that the defect held. A relaxation stops, often at its first step in the second functional, once it is predicted to gain under 4 meV more in the first or 8 meV in the second, and that gain is counted. One that runs out of steps may have up to 50 meV left. The size correction (after Kumagai and Oba) uses a static permittivity of 9.7 to 10.4 by axis.", "The remaining notes are on the crystal's structure and ground state.", "The gap in r²SCAN is typically 20 to 30% too narrow, by our tests."], "caution": "Some of these results are doubtful; see the notes after them.", "values": {"host_band_gap_eV": 4.51, "stable_charges": [1, 0], "further_charges_may_be_stable": true, "transition_levels": [{"charges": "+1/0", "above_valence_band_eV": 4.47, "below_conduction_band_eV": 0.04, "kind": "shallow donor"}], "formation_energy_with_fermi_level_at_valence_band_top_eV": {"+1": -2.56, "0": 1.91}, "formation_energy_with_fermi_level_in_mid_gap_eV": -0.3, "growth_for_these_energies": {"favours_the_defect": "most", "chemical_potentials_from_elements_at_0_K_eV": {"Al": -4.19, "Mg": -3.18}, "in_equilibrium_with": ["the phases into which the crystal would decompose, in its place", "elemental Sn", "solid SnO₂ from the Materials Project", "solid Mg₂SnO₄ from Alexandria", "solid MgAl₂O₄ from the Materials Project"]}}, "structure": {"cell": {"a": 5.265, "c": 14.102}, "sites": [["Mg", "6c", 0, 0, 0.1435], ["Sn", "6c", 0, 0, 0.3523], ["O", "18f", 0.0056, 0.3031, 0.2512]], "relaxed_in": "r²SCAN", "starting_structure": "a calculated one from the Materials Project"}, "ground_state": {"method": "r²SCAN", "program": "our DFT code", "energy_above_hull_meV_per_atom": 9, "magnetic_order": "none"}, "notes_on_the_results": {"notes": ["Aligned by the mean electrostatic potential, HSE06's valence-band top lies 0.79 eV below r²SCAN's, and its conduction-band bottom 0.18 eV above r²SCAN's, whose gap is 3.54 eV with the supercell's settings. These values leave out spin–orbit coupling, which hardly changes the ground state's gap. Unless it is said below, a deep level stays put while those edges move, so its depth changes by that edge's shift.", "The level (+1/0) is shallow: no deeper state of its electron was found by a search that began in PBEsol, and a hydrogen-like model with a calculated band mass of 0.32 free-electron masses binds it by roughly 0.044 eV.", "At a charge of +1, it has 6 O at 1.93 to 2.05 Å, where Mg had 6 O at 2.06 to 2.19 Å.", "These energies put the crystal 9 meV per atom above its competing phases of other formulas, which is within the functional's error, so it is taken as level with them, which narrows the chemical potentials' range or fixes them.", "At a charge of −1 the extra electrons spread widely from each of the search's usual starting structures that settled in PBEsol, whose conduction band lies too low. So four distorted starting structures were relaxed again at a k-point where that band lies 0.68 eV higher. None gave a settled structure with those electrons localised in the gap. A DX centre isn't ruled out.", "O₂ is taken as no richer than at 1000 K and 1 bar, and all else is at 0 K. With the Fermi level less than 2.56 eV above the valence-band top its energy is below zero, so it would form until it had pushed the Fermi level back.", "Only the nearest neighbours are listed, so longer bonds may be left out. HSE06 often makes so wide a gap too narrow, by a few tenths of an eV or, in the widest, by over 2 eV, so levels may lie further from one edge or both than is given, and one just inside the true gap may be missed. The edges' error also passes into the formation energies of charged states, and of those with a shallow or localised carrier."]}, "run_times": {"this_property": ["Our DFT code, r²SCAN single point (10 atoms, 98 k-points): 7 s on 4 vCPUs (Intel Xeon Platinum 8259CL).", "Our DFT code, HSE06 single point with band energies (10 atoms, 4×4×4 k-mesh, bands at 2 k-points): 11 s on 16 vCPUs (AMD EPYC).", "Our DFT code, r²SCAN single point with band energies (10 atoms, 196 k-points, bands at 4 k-points): 7 s on 4 vCPUs (Intel Xeon Platinum 8488C).", "Our DFT code, r²SCAN DFPT Γ-point phonons, permittivity and Born charges with their ground state (10 atoms, 98 k-points, further k-points of its own for the field's response): 9 s on 16 vCPUs (AMD EPYC).", "pydefect, finite-size charge corrections, 15 runs: 2 to 3 s each on 4 vCPUs (AMD EPYC), summing to 39 s.", "Its runs, timed or not, include those on the perfect crystal, and any on an element, but not those behind its hull of competing phases."]}}